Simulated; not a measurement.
{"material": "amorphous SiO₂/largely crystalline HfO₂ with an oxide layer of In", "family": "dipole layers between amorphous silica and largely crystalline hafnia", "design": {"dopant": "In", "codopant": null, "share": 50}, "added_cations_1e14_per_cm2": {"In": 7.26}, "method": "Learned potentials made this structure. NEP89 quenched the two films, and PET-MAD relaxed them, and then, with every mass set to 25 u, melted the middle of the stack at 5000 K, held it at 3200 K for 4.5 ps, cooled it to 1400 K in 9 ps and then to 100 K, and relaxed it. r²SCAN at 500 eV (PAW, Γ point, dipole correction) then relaxed it for up to 12 steps, towards 0.12 eV/Å. Atoms tagged 0 stayed where the potentials put them, and those tagged 2 moved as one body. The undoped stacks' and crystalline oxides' values were calculated beforehand in the DFT code, with the same PAW files. A threshold shift is the vacuum step of a blank, which is the same stack with a layer of HfO₂, less this stack's.", "check_against_measurements": "This method missed its check: for six elements, differences between mean shifts were 0.32 V off, where 0.25 was allowed and predicting no change gives 0.44. That supports a large change's direction, and not its size. The other quantities are unchecked. No measured shift was compared for In.", "limits": "There is no silicon channel, gate metal or fixed charge, and the layer was put at the interface by hand. The potentials have no explicit long-range electrostatics. PET-MAD's energies favour large dipoles more than r²SCAN's do, so it probably exaggerates differences between layers. The slab's free faces can set its gap. The melt's height is fixed by an assumed volume for each oxide, which the added thickness mostly repeats.", "note": "This is one small glass. Its step scatters from glass to glass by 0.6 to 1.2 V, depending on the layer, so only the mean of many is a prediction. A state's shares are as the DFT code divides it among the atoms, and another division would give other shares.", "zero_of_the_shifts": "The blank only adds HfO₂ to HfO₂, which should shift nothing, yet its vacuum step lies 0.26 ± 0.05 V from that of the stack with no layer, for an unknown cause. So the zero of these shifts is unsure by about that much, and those from the blank were mostly more negative than the measured ones. This layer's mean shift is negative from the blank and positive from the stack with no layer, so the calculation doesn't show which way it moves a threshold.", "threshold_shift_of_all_cells_V": {"mean": -0.026, "standard_error": 0.066, "cells": 124, "mean_from_the_stack_with_no_layer": 0.25}, "r2SCAN": {"vacuum_step_hafnia_less_silica_eV": -1.952, "slab_gap_eV": 3.019, "highest_filled_state_shares": {"O": 0.95, "Si": 0.03, "Hf": 0.01, "In": 0.01}, "lowest_empty_state_shares": {"O": 0.56, "Si": 0.01, "Hf": 0.11, "In": 0.32}, "threshold_shift_V": 0.945, "largest_force_left_eV_per_angstrom": 1.29, "dopants": {"In": {"effective_coordination_number": 4.68, "oxygen_bond_angstrom": 2.124, "share_of_its_oxygens_on_Si": 0.35, "share_of_its_oxygens_on_Hf": 0.69}}, "Si_O_Si_bridges": 40, "oxygens_on_one_Si": 16, "O_O_bonds": 0}, "structure_from_the_learned_potentials": {"cell_angstrom": [10.5, 10.5, 29.0], "elements": "O Si O Si O O O O O O Si O Si O O O O Si O Si O O O Si O O Si O O O O Si Si Si O O Si O Si O O O O O O O Si Si Si O Si O Si Si O Si O O O O Si O Si Si O O O O O O Si O O Hf O O Hf Hf Hf Hf O Hf O O Hf O Hf Hf Hf Hf O Hf O O O Hf O O Hf Hf O O O O O O O O O O O Hf Hf O O O O O Hf O Hf Hf O Hf Hf O O O Hf O O O O O O O Hf O O O O O O O O O In In O O In In O In In O O O In In O O O O", "tags": "01110011101001001010010001100110000011100011000111010000011110111111101121121222211212222111122112211222212212121121222121121112222112111112121111111111111111111111", "positions_angstrom": [[3.092, 1.121, 7.598], [10.276, 9.919, 9.948], [5.331, 5.986, 9.806], [4.007, 9.379, 11.775], [2.183, 6.984, 5.806], [3.866, 6.94, 7.847], [1.94, 2.205, 9.61], [9.773, 8.552, 9.134], [2.973, 2.21, 12.127], [9.058, 6.115, 8.516], [2.692, 0.592, 16.494], [5.565, 9.463, 7.439], [1.804, 0.98, 8.563], [9.334, 6.366, 13.167], [3.583, 2.873, 5.783], [0.832, 9.074, 6.445], [8.567, 2.794, 10.736], [8.568, 6.41, 7.005], [1.346, 10.215, 9.548], [7.041, 9.083, 8.001], [3.903, 4.361, 8.08], [9.999, 9.407, 11.454], [1.005, 6.893, 8.118], [4.42, 4.039, 6.566], [9.868, 6.897, 6.116], [4.87, 8.035, 11.506], [6.202, 0.034, 10.367], [9.535, 0.22, 5.437], [8.294, 2.97, 8.066], [0.379, 1.81, 11.728], [2.446, 9.041, 11.963], [8.001, 0.454, 5.969], [0.483, 0.132, 6.171], [3.167, 1.306, 5.992], [6.786, 10.088, 5.232], [8.024, 4.979, 6.382], [1.632, 5.703, 11.198], [3.835, 1.482, 15.725], [7.601, 0.148, 13.27], [7.524, 7.674, 7.247], [7.779, 2.079, 5.791], [0.487, 0.898, 7.618], [6.859, 9.234, 9.6], [4.319, 10.026, 13.28], [7.997, 10.326, 7.499], [5.934, 3.531, 6.773], [3.774, 6.914, 6.202], [8.244, 1.938, 9.388], [1.731, 2.562, 11.194], [1.796, 10.37, 15.372], [7.532, 3.424, 6.715], [5.509, 5.722, 12.456], [3.947, 5.738, 8.954], [5.308, 9.598, 5.842], [4.627, 8.132, 5.491], [0.841, 7.464, 6.594], [4.285, 0.281, 5.425], [6.707, 1.352, 9.554], [4.587, 10.405, 10.596], [9.288, 0.682, 9.584], [9.414, 2.395, 12.075], [4.343, 5.45, 5.738], [10.275, 6.997, 9.153], [5.762, 6.725, 11.203], [7.335, 7.136, 11.215], [2.01, 6.201, 12.666], [1.312, 4.129, 11.211], [2.774, 5.894, 10.055], [6.778, 0.073, 11.878], [1.712, 0.873, 5.36], [9.189, 4.952, 13.907], [9.535, 3.749, 12.916], [3.697, 3.125, 21.762], [7.367, 9.422, 15.919], [3.446, 6.811, 18.344], [8.897, 8.371, 23.716], [10.416, 8.19, 16.671], [10.194, 3.12, 23.344], [2.283, 8.373, 22.244], [4.946, 3.121, 23.346], [6.418, 10.121, 21.954], [8.861, 7.918, 12.143], [6.045, 7.989, 15.639], [8.946, 6.62, 21.759], [0.117, 9.749, 19.911], [8.897, 1.373, 23.716], [10.194, 6.62, 23.344], [10.195, 10.12, 23.345], [7.531, 1.371, 22.241], [5.848, 5.001, 14.21], [2.036, 8.594, 20.138], [5.567, 2.954, 19.677], [0.256, 3.786, 18.972], [8.946, 10.119, 21.759], [3.648, 8.374, 23.72], [4.64, 7.12, 16.665], [10.291, 5.013, 15.076], [3.648, 4.877, 23.72], [2.282, 4.874, 22.245], [4.751, 6.596, 19.825], [7.561, 8.47, 20.129], [0.838, 4.871, 23.767], [3.648, 1.374, 23.719], [8.898, 4.872, 23.717], [1.169, 6.623, 21.956], [9.727, 0.906, 19.235], [8.948, 3.121, 21.758], [6.091, 8.37, 23.764], [9.346, 9.914, 16.035], [6.419, 3.12, 21.956], [6.154, 6.81, 18.373], [4.945, 10.12, 23.346], [3.433, 10.059, 19.498], [6.85, 10.142, 17.658], [6.09, 1.37, 23.767], [8.394, 5.012, 19.573], [1.168, 3.121, 21.957], [1.169, 10.123, 21.956], [7.532, 4.871, 22.241], [2.403, 5.007, 20.151], [2.281, 1.372, 22.245], [8.155, 6.898, 18.959], [4.916, 0.922, 19.666], [7.531, 8.371, 22.241], [6.542, 10.16, 19.557], [3.431, 10.058, 17.512], [6.91, 3.169, 18.349], [3.697, 10.122, 21.761], [4.945, 6.62, 23.345], [6.418, 6.62, 21.954], [3.697, 6.624, 21.76], [5.479, 4.844, 20.277], [7.365, 1.502, 20.176], [0.84, 8.371, 23.768], [4.976, 3.29, 14.27], [4.952, 8.763, 19.812], [8.752, 2.983, 19.141], [0.562, 6.376, 17.433], [5.038, 5.292, 16.049], [0.84, 1.37, 23.768], [0.651, 7.842, 14.859], [6.09, 4.87, 23.766], [9.307, 2.741, 17.125], [0.696, 9.566, 17.972], [8.701, 1.3, 13.034], [2.186, 4.399, 15.963], [3.967, 3.473, 16.358], [0.304, 4.247, 16.922], [7.715, 4.743, 14.518], [1.726, 1.699, 17.27], [1.357, 6.595, 19.335], [1.687, 5.973, 14.674], [10.027, 7.844, 19.546], [2.319, 8.901, 14.015], [10.252, 0.904, 17.114], [3.276, 7.359, 15.21], [6.775, 0.404, 14.632], [2.098, 1.063, 20.112], [4.154, 1.525, 13.621], [2.106, 3.014, 19.319], [8.521, 7.645, 17.086], [3.981, 3.19, 18.408], [0.252, 6.529, 10.637], [8.139, 9.11, 13.57]]}, "structure_after_r2SCAN": {"cell_angstrom": [10.5, 10.5, 29.0], "elements": "O Si O Si O O O O O O Si O Si O O O O Si O Si O O O Si O O Si O O O O Si Si Si O O Si O Si O O O O O O O Si Si Si O Si O Si Si O Si O O O O Si O Si Si O O O O O O Si O O Hf O O Hf Hf Hf Hf O Hf O O Hf O Hf Hf Hf Hf O Hf O O O Hf O O Hf Hf O O O O O O O O O O O Hf Hf O O O O O Hf O Hf Hf O Hf Hf O O O Hf O O O O O O O Hf O O O O O O O O O In In O O In In O In In O O O In In O O O O", "tags": "01110011101001001010010001100110000011100011000111010000011110111111101121121222211212222111122112211222212212121121222121121112222112111112121111111111111111111111", "positions_angstrom": [[3.092, 1.121, 7.598], [10.278, 9.909, 9.953], [5.384, 5.984, 9.718], [3.917, 9.207, 11.38], [2.183, 6.984, 5.806], [3.866, 6.94, 7.847], [1.873, 2.264, 9.545], [9.781, 8.573, 9.099], [3.037, 2.198, 11.983], [9.058, 6.115, 8.516], [2.229, 0.348, 15.941], [5.565, 9.463, 7.439], [1.804, 0.98, 8.563], [8.826, 5.826, 12.675], [3.583, 2.873, 5.783], [0.832, 9.074, 6.445], [8.556, 2.763, 10.762], [8.568, 6.41, 7.005], [1.338, 10.252, 9.556], [7.041, 9.083, 8.001], [3.903, 4.361, 8.08], [10.079, 9.332, 11.457], [1.005, 6.893, 8.118], [4.42, 4.039, 6.566], [9.868, 6.897, 6.116], [5.032, 8.037, 11.362], [6.057, 0.088, 10.173], [9.535, 0.22, 5.437], [8.294, 2.97, 8.066], [0.414, 1.755, 11.704], [2.423, 8.624, 11.298], [8.001, 0.454, 5.969], [0.483, 0.132, 6.171], [3.167, 1.306, 5.992], [6.786, 10.088, 5.232], [8.024, 4.979, 6.382], [1.599, 5.68, 11.139], [3.305, 1.274, 15.137], [7.371, 0.041, 13.016], [7.524, 7.674, 7.247], [7.779, 2.079, 5.791], [0.487, 0.898, 7.618], [6.868, 9.295, 9.584], [3.852, 9.892, 12.898], [7.997, 10.326, 7.499], [5.934, 3.531, 6.773], [3.774, 6.914, 6.202], [8.229, 1.936, 9.38], [1.738, 2.559, 11.149], [1.264, 9.918, 14.989], [7.532, 3.424, 6.715], [5.701, 5.709, 12.292], [3.947, 5.738, 8.954], [5.308, 9.598, 5.842], [4.627, 8.132, 5.491], [0.841, 7.464, 6.594], [4.285, 0.281, 5.425], [6.66, 1.404, 9.433], [4.449, 10.302, 10.241], [9.254, 0.66, 9.625], [9.397, 2.195, 12.051], [4.343, 5.45, 5.738], [10.259, 7.017, 9.132], [5.953, 6.746, 11.056], [7.499, 7.253, 11.025], [1.965, 6.235, 12.6], [1.247, 4.115, 11.26], [2.772, 5.826, 10.044], [6.377, 0.312, 11.76], [1.712, 0.873, 5.36], [8.813, 4.689, 13.779], [9.437, 3.318, 13.21], [3.166, 3.164, 21.228], [6.984, 9.134, 15.462], [3.128, 6.841, 18.008], [8.367, 8.411, 23.182], [10.23, 8.461, 15.853], [9.664, 3.159, 22.81], [1.752, 8.412, 21.71], [4.416, 3.16, 22.812], [5.887, 10.16, 21.42], [9.03, 7.745, 12.204], [5.705, 7.623, 15.039], [8.416, 6.659, 21.225], [-0.358, 9.823, 19.359], [8.366, 1.413, 23.182], [9.663, 6.659, 22.81], [9.665, 10.159, 22.811], [7.001, 1.41, 21.707], [5.62, 5.075, 14.102], [1.58, 8.669, 19.621], [5.119, 2.979, 19.131], [-0.197, 3.564, 18.529], [8.416, 10.159, 21.225], [3.118, 8.413, 23.186], [4.143, 7.19, 16.231], [9.795, 5.286, 14.92], [3.117, 4.916, 23.186], [1.751, 4.913, 21.711], [4.547, 6.697, 19.37], [7.098, 8.489, 19.599], [0.308, 4.91, 23.233], [3.117, 1.413, 23.185], [8.367, 4.912, 23.183], [0.638, 6.662, 21.422], [9.114, 0.874, 18.62], [8.417, 3.16, 21.224], [5.56, 8.409, 23.23], [8.899, 10.01, 15.499], [5.889, 3.159, 21.422], [5.805, 6.92, 17.824], [4.415, 10.159, 22.812], [2.978, 10.094, 18.963], [6.303, 9.909, 17.123], [5.559, 1.41, 23.233], [8.217, 5.118, 18.554], [0.638, 3.16, 21.423], [0.638, 10.162, 21.422], [7.002, 4.91, 21.707], [1.8, 5.022, 19.625], [1.75, 1.411, 21.711], [7.871, 7.021, 18.291], [4.447, 0.947, 19.093], [7.001, 8.41, 21.707], [6.095, 10.171, 19.022], [3.056, 9.874, 16.971], [6.425, 3.224, 17.792], [3.166, 10.161, 21.227], [4.414, 6.659, 22.811], [5.887, 6.66, 21.42], [3.167, 6.663, 21.226], [5.252, 4.891, 19.764], [6.852, 1.555, 19.632], [0.309, 8.41, 23.234], [4.79, 3.269, 14.084], [4.515, 8.836, 19.367], [8.27, 2.959, 18.536], [0.365, 6.691, 16.803], [4.303, 5.338, 15.675], [0.309, 1.409, 23.234], [-0.085, 7.857, 13.829], [5.559, 4.909, 23.232], [8.828, 2.799, 16.572], [0.264, 9.623, 17.456], [8.668, 0.949, 12.795], [1.626, 4.29, 15.683], [3.417, 3.318, 15.79], [-0.246, 4.433, 16.67], [7.389, 4.489, 14.503], [1.333, 1.503, 16.697], [1.042, 6.768, 18.767], [1.257, 5.96, 14.494], [9.603, 7.918, 19.089], [1.852, 8.747, 13.262], [9.812, 1.002, 16.566], [2.577, 7.537, 15.006], [6.395, 0.32, 14.287], [1.579, 1.06, 19.571], [4.386, 1.349, 13.303], [1.716, 3.039, 18.831], [8.309, 7.741, 16.44], [3.537, 3.204, 17.882], [0.223, 6.52, 10.619], [7.78, 8.962, 13.281]]}, "run_times": ["melt and quench of 2 cells with the learned potential PET-MAD, 64 runs (164 atoms): 2,241 to 4,167 s each on 4 vCPUs (AMD EPYC, Intel Xeon).", "r²SCAN relaxation, 127 runs (164 atoms): 98 to 1,196 s each on 16 vCPUs (AMD EPYC, Intel Xeon).", "HSE06 single point, 4 runs (164 atoms): 420 to 508 s each on 16 vCPUs (AMD EPYC)."]}